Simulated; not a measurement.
{"molecule": "Ir(chd)", "what": "How (1,3-cyclohexadiene)iridium ionises, takes up an electron and breaks into ions, in the gas", "formula": "C6H8Ir", "ligands": {"chd": "1,3-cyclohexadiene"}, "about": "Each species is calculated as one molecule in vacuum, in its lowest form found. Molecules are chosen to fill series, and some have never been made.", "series": ["The ions of M(chd), in the gas", "The ions of IrL (L neutral), in the gas", "Ions by the loss of chd from M(chd), in the gas", "Ions by the loss of L from IrL (L neutral), in the gas"], "method": {"program": "PySCF 2.15.1, with density fitting. Our own code converges most of its orbitals, by direct minimisation, moves the atoms, and does some of its sums in a faster order.", "structures": "Relaxed in ωB97X-D3(BJ) and def2-TZVP (def2-SVP on C and H past 12 atoms), with core potentials beyond Kr, and with diffuse s and p functions for an anion. Differences of its forces gave the harmonic vibrations. Hirshfeld's charges and spins rest on spherical, spin-restricted Hartree–Fock atoms in their ground configurations, with fractional fillings.", "search": "A neutral's shapes, conformers and spins were searched with the learned potential OrbMol-v2, and then with DFT. Each ion was relaxed in its likely spins, first in def2-SVP, from the neutral's structure, from forms that the potential proposed and, with up to 8 atoms, from stretched and bent ones. It's the lowest form that any start reached, even if its bonds changed. Other isomers weren't searched for, and may lie lower.", "energies": "Differences of single points on those structures, with all electrons and scalar relativity (X2C), in x2c-TZVPPall with diffuse s, p and d functions (on H, x2c-TZVPall with a diffuse s). Each electronic state is the lowest found in ωB97X-D3(BJ), and the other methods start from it. Open shells are unrestricted, and so is a singlet where that was found to lower it. The main method is ωB97M-V, whose VV10 term is added after convergence, and B2GP-PLYP is a double hybrid. Each species has the spin that is lowest in ωB97M-V, unless all three other functionals put another lower. PBE0, and r²SCAN more so, tend to spread a hole or an extra electron too widely, which makes such ions too stable. An anion counts only if it holds its electron, in ωB97M-V and at its own structure, since the energy of one that doesn't depends on the basis.", "CCSD(T)": "On BHandHLYP's determinant of the same state, in x2c-QZVPPall with diffuse s to f functions (on H, x2c-TZVPPall with diffuse s and p). The empty orbitals are cut to the natural ones with fillings over about 10⁻⁴, and MP2 adds the rest. The valence is correlated, with the outer core of groups 1 to 12 and the filled d shell of groups 13 and 14. It isn't extrapolated to a complete basis.", "shared_terms": "Every method's value includes the same spin–orbit shift, from two-component X2C with Boettger's screening, in a split-valence basis, with 30% exact and 70% non-collinear Slater exchange, whose spin part is scaled where a transition metal's spin would otherwise change. In tests that scaling itself lowered a state by up to 0.14 eV (2% of an ionisation energy), and which states had it isn't recorded. The shift can also miss much of a degenerate level's lowering, which matters most in small radicals of heavy metals. Adiabatic values and thresholds are for 0 K, with the same unscaled zero-point energies. Vertical ones have none. An affinity is positive where the anion lies below the neutral.", "neutrals_whose_search_was_refined_in_PBE0-D3(BJ)_in_dft": ["Ir(chd)", "chd"]}, "checks_against_measurements": ["On 24 measured vertical ionisation energies of transition metals' compounds (d⁰ and d¹⁰ halides and oxides, metallocenes and two carbonyls), ωB97M-V is off by a mean of 0.22 eV (2.3%), which passes the limit of 5% that was set beforehand, as do its trends. It had no case like this one, so this counts as unchecked.", "On 23 measured adiabatic ionisation energies of transition metals' compounds (small oxides, carbonyls, Cp compounds and three monofluorides), ωB97M-V is off by a mean of 0.22 eV (2.9%), which passes the limit of 5% that was set beforehand, as do its trends. It had no case like this one, so this counts as unchecked.", "On 36 measured adiabatic electron affinities of transition metals' compounds (mostly oxides and carbonyls, with only two halides), ωB97M-V is off by a mean of 0.20 eV (9.8%), which passes the limit of 12% that was set beforehand, as do its trends. It had no case like this one, so this counts as unchecked.", "On 14 measured vertical detachment energies (two thirds of them of metal halides' closed-shell anions), ωB97M-V is off by a mean of 0.13 eV (2.7%), but that is too few to judge. It gave no value for 1 more. Its mean signed error is -2.0%, and its largest is 0.22 eV. Its differences between related molecules are 17% off, and 5 of the 5 that are clearly not zero have the right sign. The other methods' mean errors are PBE0-D3(BJ) 11.1% on 14, r²SCAN-D4 15.0% on 14, B2GP-PLYP-D3(BJ) 5.4% on 14, CCSD(T) 1.2% on 14.", "On 16 measured thresholds of dissociative ionisation (of halomethanes, three hydrides and three carbonyls), ωB97M-V is off by a mean of 0.25 eV (2.1%), which passes the limit of 3% that was set beforehand, as do its trends. It had no case like this one, so this counts as unchecked.", "Vertical affinities and the other thresholds have no check of their own."], "check_of_the_search": "120 of these molecules, of up to 25 atoms, were drawn at random and calculated again from other starts, with twice the search. Of 63 main-group ones, 59 kept their ionisation energies and adiabatic affinity within 0.05 eV (about 0.5% of an ionisation energy), and in 1 a value changed by over 0.2 eV or only one search found the ion. Of 57 with a transition metal, 54 kept their ionisation energies and adiabatic affinity within 0.05 eV (about 0.5% of an ionisation energy), and in none a value changed by over 0.2 eV or only one search found the ion.", "check_in_a_second_code": "Psi4 1.11 repeated ωB97M-V's single points for 56 small molecules drawn at random, from its own first guess and with no search for the electronic state. Of 99 adiabatic ionisation energies and affinities, 88 agree within 0.02 eV (about 0.2% of an ionisation energy, or 1% of an affinity), and 9 differ by over 0.1 eV. In 8 of those Psi4's total energies are the higher, as they would be if it stopped in a higher state. The median difference is 0.3 meV. ", "doubts": ["Some of these results are doubtful; see the notes after them."], "ionisation": {"vertical_ionisation_energy": {"eV": {"ωB97M-V": 6.11, "PBE0-D3(BJ)": 6.21, "r²SCAN-D4": 6.37, "B2GP-PLYP-D3(BJ)": 6.15, "CCSD(T)": 6.25}, "agreement": "They agree on its sign, and span 0.26 eV (4% of ωB97M-V's).", "of_which_eV": {"spin–orbit": 0.06}}, "adiabatic_ionisation_energy": {"eV": {"ωB97M-V": 5.97, "PBE0-D3(BJ)": 6.02, "r²SCAN-D4": 6.17, "B2GP-PLYP-D3(BJ)": 5.98, "CCSD(T)": 6.08}, "agreement": "They agree on its sign, and span 0.20 eV (3% of ωB97M-V's).", "of_which_eV": {"zero-point": 0.04, "spin–orbit": 0.08}}, "the_ion's_relaxation_from_the_neutral's_structure_in_ωB97M-V_eV": -0.2, "the_orbital_that_is_emptied_in_ωB97M-V": {"percent_on": {"Ir 6s": 50, "C 2p": 21, "Ir 5d": 19, "beyond the free atoms' filled and partly filled shells": 8}, "rms_radius_Å": 1.9, "without_that_electron_it_is_a": "singlet"}}, "attachment": {"vertical_electron_affinity": {"eV": {"ωB97M-V": 0.49, "PBE0-D3(BJ)": 0.51, "r²SCAN-D4": 0.56, "B2GP-PLYP-D3(BJ)": 0.48, "CCSD(T)": 0.54}, "agreement": "They agree on its sign, and span 0.08 eV (16% of ωB97M-V's).", "of_which_eV": {"spin–orbit": 0.04}}, "adiabatic_electron_affinity": {"eV": {"ωB97M-V": 0.69, "PBE0-D3(BJ)": 0.68, "r²SCAN-D4": 0.73, "B2GP-PLYP-D3(BJ)": 0.65, "CCSD(T)": 0.73}, "agreement": "They agree on its sign, and span 0.08 eV (12% of ωB97M-V's).", "of_which_eV": {"zero-point": 0.07, "spin–orbit": -0.01}}, "anion's_vertical_detachment_energy": {"eV": {"ωB97M-V": 0.77, "PBE0-D3(BJ)": 0.77, "r²SCAN-D4": 0.81, "B2GP-PLYP-D3(BJ)": 0.72, "CCSD(T)": 0.78}, "agreement": "They agree on its sign, and span 0.09 eV (12% of ωB97M-V's).", "of_which_eV": {"spin–orbit": -0.08}}, "the_ion's_relaxation_from_the_neutral's_structure_in_ωB97M-V_eV": -0.18, "the_extra_electron's_orbital_in_the_relaxed_anion_in_ωB97M-V": {"percent_on": {"Ir 5d": 51, "C 2p": 35, "beyond the free atoms' filled and partly filled shells": 12}, "rms_radius_Å": 1.9, "without_that_electron_it_is_a": "doublet"}}, "breaking": {"a_threshold_is": "The least energy that an electron has to bring, for two parts at rest in their lowest forms. An ion can appear later than that, since no barrier or rate of breaking is calculated, and attachment happens only at the molecule's resonances, which aren't calculated either. A negative threshold means that the step gives out energy. To break a bond into neutrals or an ion pair, an electron usually has to excite the molecule first, which can take several eV more than the energy given. Only the breaks that are listed were calculated, and another, such as one within a ligand or the loss of H2 or HX, may need less.", "breaks": [{"parts": [{"species": "Ir", "name": "iridium atom", "spins": {"Ir": "quartet", "Ir⁺": "quintet", "Ir⁻": "triplet"}, "in_ωB97M-V_eV": {"adiabatic ionisation energy": 8.86, "adiabatic electron affinity": 1.39}}, {"species": "chd", "name": "1,3-cyclohexadiene", "spins": {"chd": "singlet", "chd⁺": "doublet"}, "in_ωB97M-V_eV": {"adiabatic ionisation energy": 7.93}, "notes": ["No form of chd⁻ was found that holds its electron and lies less than 1 eV above chd, in ωB97X-D3(BJ) and without zero-point energy."]}], "thresholds": [{"bond dissociation energy at 0 K": "Ir(chd) → Ir + chd", "eV": {"ωB97M-V": 2.08, "PBE0-D3(BJ)": 2.36, "r²SCAN-D4": 2.65, "B2GP-PLYP-D3(BJ)": 2.58, "CCSD(T)": 2.46}, "agreement": "They agree on its sign, and span 0.57 eV (27% of ωB97M-V's).", "of_which_eV": {"zero-point": -0.05, "spin–orbit": -0.41}}, {"dissociative ionisation": "e⁻ + Ir(chd) → Ir⁺ + chd + 2 e⁻", "eV": {"ωB97M-V": 10.94, "PBE0-D3(BJ)": 11.22, "r²SCAN-D4": 11.49, "B2GP-PLYP-D3(BJ)": 11.39, "CCSD(T)": 11.13}, "agreement": "They agree on its sign, and span 0.55 eV (5% of ωB97M-V's).", "of_which_eV": {"zero-point": -0.05, "spin–orbit": -0.35}, "dissociation_energy_of_Ir(chd)⁺_into_these_in_ωB97M-V_eV": 4.97}, {"dissociative ionisation": "e⁻ + Ir(chd) → Ir + chd⁺ + 2 e⁻", "eV": {"ωB97M-V": 10.01, "PBE0-D3(BJ)": 10.16, "r²SCAN-D4": 10.37, "B2GP-PLYP-D3(BJ)": 10.58, "CCSD(T)": 10.69}, "agreement": "They agree on its sign, and span 0.68 eV (7% of ωB97M-V's).", "of_which_eV": {"zero-point": -0.08, "spin–orbit": -0.41}, "dissociation_energy_of_Ir(chd)⁺_into_these_in_ωB97M-V_eV": 4.04}, {"dissociative attachment": "e⁻ + Ir(chd) → Ir⁻ + chd", "eV": {"ωB97M-V": 0.69, "PBE0-D3(BJ)": 0.95, "r²SCAN-D4": 1.06, "B2GP-PLYP-D3(BJ)": 1.08, "CCSD(T)": 0.8}, "agreement": "They agree on its sign, and span 0.39 eV (57% of ωB97M-V's).", "of_which_eV": {"zero-point": -0.05, "spin–orbit": -0.19}, "dissociation_energy_of_Ir(chd)⁻_into_these_in_ωB97M-V_eV": 1.38}, {"ion pair": "e⁻ + Ir(chd) → Ir⁻ + chd⁺ + e⁻", "eV": {"ωB97M-V": 8.61, "PBE0-D3(BJ)": 8.75, "r²SCAN-D4": 8.78, "B2GP-PLYP-D3(BJ)": 9.08, "CCSD(T)": 9.03}, "agreement": "They agree on its sign, and span 0.47 eV (5% of ωB97M-V's).", "of_which_eV": {"zero-point": -0.08, "spin–orbit": -0.19}}]}], "notes": ["In ωB97M-V the lowest dissociative ionisation here is e⁻ + Ir(chd) → Ir + chd⁺ + 2 e⁻, at 10.01 eV. It's the lowest in the other methods too."]}, "structures": [{"species": "Ir(chd)", "spin": "doublet", "⟨S²⟩_in_ωB97M-V": 0.76, "in_ωB97X-D3(BJ)": {"parts": [{"part": "Ir", "count": 1, "Hirshfeld_charge_e": -0.01, "Hirshfeld_spin": 0.86}, {"part": "chd", "count": 1, "distances_Å": {"Ir–C": [2.035, 2.035, 2.176, 2.176]}, "Hirshfeld_charge_e": 0.01, "Hirshfeld_spin": 0.14}], "zero_point_energy_eV": 3.411, "atoms_Å": "Ir 0.000 0.000 0.000; C 2.604 -0.500 1.226; C 2.875 -0.428 -0.290; C 1.756 0.356 -0.966; C 1.369 1.645 -0.392; C 1.123 1.581 0.989; C 1.307 0.239 1.542; H 3.432 -0.064 1.812; H 2.498 -1.546 1.552; H 3.848 0.047 -0.510; H 2.907 -1.438 -0.726; H 1.754 0.305 -2.063; H 1.117 2.529 -0.985; H 0.667 2.411 1.536; H 0.927 0.089 2.561"}}, {"species": "Ir(chd)⁺", "spin": "singlet", "spins_relaxed": ["singlet", "triplet"], "starts_relaxed": {"by the learned potential": 22, "by DFT": 3}, "in_ωB97X-D3(BJ)": {"parts": [{"part": "Ir", "count": 1, "Hirshfeld_charge_e": 0.48}, {"part": "chd", "count": 1, "distances_Å": {"Ir–C": [2.06, 2.06, 2.077, 2.077]}, "Hirshfeld_charge_e": 0.52}], "zero_point_energy_eV": 3.451, "atoms_Å": "Ir 0.000 0.000 0.000; C 2.619 -0.629 1.219; C 2.889 -0.557 -0.294; C 1.811 0.259 -0.983; C 1.344 1.504 -0.421; C 1.092 1.437 0.994; C 1.357 0.138 1.566; H 3.451 -0.215 1.812; H 2.498 -1.672 1.547; H 3.867 -0.101 -0.523; H 2.908 -1.562 -0.739; H 1.775 0.183 -2.077; H 1.052 2.376 -1.014; H 0.599 2.256 1.527; H 0.949 -0.035 2.570"}}, {"species": "Ir(chd)⁻", "spin": "triplet", "⟨S²⟩_in_ωB97M-V": 2.02, "spins_relaxed": ["singlet", "triplet"], "electronic_energies_of_other_low_spins_over_this_one_eV": {"singlet": {"ωB97M-V": 0.22, "PBE0-D3(BJ)": 0.27, "r²SCAN-D4": 0.26, "B2GP-PLYP-D3(BJ)": 0.06}}, "starts_relaxed": {"by the learned potential": 27, "by DFT": 4}, "in_ωB97X-D3(BJ)": {"parts": [{"part": "Ir", "count": 1, "Hirshfeld_charge_e": -0.4, "Hirshfeld_spin": 1.71}, {"part": "chd", "count": 1, "distances_Å": {"Ir–C": [2.126, 2.126, 2.131, 2.134]}, "Hirshfeld_charge_e": -0.6, "Hirshfeld_spin": 0.29}], "zero_point_energy_eV": 3.341, "atoms_Å": "Ir 0.000 0.000 0.000; C 2.639 -0.528 1.239; C 2.911 -0.460 -0.285; C 1.844 0.357 -1.007; C 1.364 1.577 -0.415; C 1.108 1.512 1.003; C 1.374 0.238 1.616; H 3.509 -0.131 1.801; H 2.516 -1.578 1.557; H 3.916 -0.032 -0.475; H 2.919 -1.477 -0.715; H 1.928 0.346 -2.102; H 1.069 2.455 -1.001; H 0.613 2.339 1.524; H 1.073 0.129 2.666"}}], "notes_on_the_results": {"doubts": ["ωB97M-V is 0.68 eV from CCSD(T) for e⁻ + Ir(chd) → Ir + chd⁺ + 2 e⁻ (and over 0.35 eV for 2 more thresholds), so the main value is unsure.", "CCSD(T) is unsure, since its triples move it by 0.81 eV for e⁻ + Ir(chd) → Ir⁺ + chd + 2 e⁻ (and over 0.6 eV for 2 more thresholds).", "The spin–orbit shift, which is only rough for a transition metal's ions, is 0.41 eV for e⁻ + Ir(chd) → Ir + chd⁺ + 2 e⁻ (and over 0.3 eV for 2 more thresholds).", "The methods disagree on the spin of Ir⁺: the triplet is lower in ωB97M-V, by up to 0.13 eV. The relaxed Ir⁺ is taken as the quintet in every method."]}, "run_times": ["ωB97X-D3(BJ) relaxations of a neutral species, with its vibrations, and its single points in four functionals and with spin–orbit coupling, and its ions at that structure, its Hartree–Fock orbitals and its dipole in small fields, in PySCF (15 atoms): 1,302 s on 8 vCPUs (AMD EPYC).", "CCSD(T) in a quadruple-zeta basis, in PySCF, 6 runs (15 atoms): 741 to 6,197 s each on 32 vCPUs (AMD EPYC).", "search over the ions' shapes, conformers and spins, with the learned potential OrbMol-v2, 2 runs (14 to 15 atoms): 47 to 49 s each on 4 vCPUs (AMD EPYC).", "ωB97X-D3(BJ) relaxations of a cation, with its vibrations, and its single points in four functionals and with spin–orbit coupling, in PySCF (15 atoms): 518 s on 8 vCPUs (AMD EPYC).", "ωB97X-D3(BJ) relaxations of an anion, with its vibrations, and its single points in four functionals and with spin–orbit coupling, in PySCF (15 atoms): 1,558 s on 8 vCPUs (AMD EPYC).", "ωB97X-D3(BJ) relaxations of a neutral species, with its vibrations, and its single points in four functionals and with spin–orbit coupling, and its ions at that structure, its Hartree–Fock orbitals and its dipole in small fields, in PySCF, 2 runs (1 to 14 atoms): 168 to 356 s each on 4 vCPUs (AMD EPYC).", "CCSD(T) in a quadruple-zeta basis, in PySCF, 3 runs (1 atoms): 50 to 87 s each on 4 vCPUs (AMD EPYC).", "ωB97X-D3(BJ) relaxations of a cation, with its vibrations, and its single points in four functionals and with spin–orbit coupling, in PySCF, 2 runs (1 to 14 atoms): 110 to 268 s each on 4 vCPUs (AMD EPYC).", "ωB97X-D3(BJ) relaxations of an anion, with its vibrations, and its single points in four functionals and with spin–orbit coupling, in PySCF (1 atoms): 156 s on 4 vCPUs (Intel Xeon).", "CCSD(T) in a quadruple-zeta basis, in PySCF, 3 runs (14 atoms): 277 to 744 s each on 8 vCPUs (AMD EPYC, Intel Xeon).", "ωB97X-D3(BJ) relaxations of an anion, in PySCF (14 atoms): 157 s on 4 vCPUs (AMD EPYC)."]}